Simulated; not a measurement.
{"film": "amorphous In–Ga oxide (In:Ga = 2:1)", "defect": "one added H", "method": "Plane-wave PAW DFT in VASP 6.6.1, with the potentials In_d, Ga_d_GW, Zn, O and H, at 450 eV, in a periodic amorphous cell of about 72 metal atoms, made self-consistent at the one k-point (¼, ¼, ¼). Each run begins with a rough one in PBEsol, which in a charged cell gives a BRMIX warning, as it starts from neutral atoms. Every run is a single point at a structure that r²SCAN relaxed in our DFT code, in a cell that a learned potential had quenched. A defect's structure is a minimum from a search about one site. It needn't be the lowest there, nor its charge the stable one. The cell has one defect for about 100 O, and a uniform background cancels any charge. Its O are matched to the perfect film's by the least movement, which also names any vacant site, and a distance from the defect is from the nearest of that site and its H. r²SCAN and LAK are meta-GGAs, and HSE06 is a screened hybrid. A shift is a core electron's binding energy, as XPS sees it, less its element's mean in the perfect cell. An initial-state shift has no hole, and is that of the depth of r²SCAN's 1s level, for the metals too. A shift with the hole comes from the cost in total energy of taking an electron from one atom's O 1s, In 3d, Ga 2p or Zn 2p shell and out of the cell, while the valence electrons relax, without spin, and the atoms and the other core electrons are held. That cost less the 1s level's depth is set against its mean over eight O, or two atoms of that metal, drawn at random from the perfect cell, and the difference is added to the initial-state shift. A defect's cell is aligned with the perfect one on the levels of the half of the atoms that lie furthest from the defect. The atoms described are any hydroxyl's O, the nearest metal to any H on metal and, where electrons are trapped, the nearby metal or pair of metals whose spheres gain most s electrons in r²SCAN. Beside an H, those must also match the metals that hold the electrons in our DFT code. If that leaves no O or no metal, the most changed one is added, which is that within 4 Å whose 1s level the defect moves most, up or down. In, Ga and Zn count as bonded to O within 2.65, 2.35 and 2.5 Å, and to H within 2.45, 2.2 and 2.25, and H to O within 1.3. Sites with no such form, which can be most of them, give no value. Two sites that lead to one form count once, and a quantity is over those that have it in all its methods.", "film's_making": "The film is modelled by 8 cubic, periodic and stoichiometric cells of 180 atoms, with no surface and no hydrogen of their own. A learned potential cooled each from a melt, at 10 K/ps from 1,900 to 700 K, at no pressure. r²SCAN relaxed the cells to zero pressure, though a cube keeps a shear stress of about 1 GPa, and aged them: it put a vacancy (neutral, and +2) or a proton at each O, or a hydride beside each metal atom, relaxed, undid that and relaxed again, and kept any form that was over 0.04 eV lower with no O–O or metal–metal bond. A wider search can still find lower ones. A sputtered or ALD film isn't made so, and its structure may differ.", "known_errors": "An initial-state shift can have the wrong sign beside a defect: in our first 450 or so defects, r²SCAN's hole added 0.4 to 1.0 eV at a hydroxyl, and took 0.3 to 1.0 eV from a metal with trapped electrons, 0.2 ± 0.1 from a hydride's metal and 0.1 ± 0.2 from an O beside a vacancy. Beside a charged defect that was alone, with no free carriers, the shifts would be roughly 0.2 eV higher for each positive charge and lower for each negative one, which can be 100% of them, and that isn't added. The few drawn atoms leave the zero of the shifts with a hole unsure by about 0.04 eV, or 8% of a shift of 0.5 eV. In five defects' cells, a cutoff of 600 eV or four k-points moved r²SCAN's shifts by at most 0.01 eV, or 2% of their mean size. Between gases, such shifts were within about 5% of those of PySCF with all electrons, though each metal had only two or three gases. No larger cell was tried, and no second code has repeated a film.", "lab_check": "Against hydroxyls' measured O 1s shifts in eight crystalline hydroxides and oxyhydroxides, r²SCAN's were 14% (0.16 eV) off on average, mostly too small, which passes our bar of 25%. LAK's and HSE06's were 12% off. In amorphous InGaZnO₄, ZnGa₂O₄ and ZnAl₂O₄, seven separations of O 1s from a metal's line, less the same in that metal's own oxide, were 92% (0.23 eV) off in r²SCAN, which misses that bar, though the sources themselves scatter by 0.1 to 0.3 eV. The shifts of metal–metal bonds in GaSe and InSe had the right sign and were 33% too small, but are too few for a test. No shift at a vacancy or a hydride was checked.", "summary_of": "XPS shifts", "density_g/cm³": 6.44, "cells": 8, "the Ga 2p shift of a metal with a share of the trapped electrons at charge −1 (with two electrons trapped on metals), with the hole, in eV": {"values": 10, "how_many_of_those_are_of_a_form_that": {"is shallow in r²SCAN, and may ionise in a larger cell": 6, "leaves a lasting rearrangement of the film": 6, "is of a sort that in HSE06 is almost never as stable as charge +1, except in Ga-rich films with no In": 10, "lies over another that a wider search found at its site": 3, "relaxes to another structure in HSE06": 1}, "mean": {"r²SCAN": -0.5, "LAK": -0.56, "HSE06": -0.55}, "standard_deviation": {"r²SCAN": 0.21, "LAK": 0.21, "HSE06": 0.23}, "least": {"r²SCAN": -0.87, "LAK": -0.93, "HSE06": -0.91}}, "the Ga 2p shift of the most changed metal within 4 Å at charge +1, with the hole, in eV": {"values": 14, "how_many_of_those_are_of_a_form_that": {"lies over another that a wider search found at its site": 1, "leaves a lasting rearrangement of the film": 1}, "mean": {"r²SCAN": 0.15, "LAK": 0.17, "HSE06": 0.15}, "standard_deviation": {"r²SCAN": 0.16, "LAK": 0.17, "HSE06": 0.17}, "least": {"r²SCAN": -0.3, "LAK": -0.32, "HSE06": -0.32}, "most": {"r²SCAN": 0.35, "LAK": 0.35, "HSE06": 0.38}, "mean_by_the_atom's_neighbours,_or_for_a_hydroxyl's_H_by_its_O's": {"4 O (7 values)": {"r²SCAN": 0.12, "HSE06": 0.12}, "5 O (4 values)": {"r²SCAN": 0.17, "LAK": 0.2}, "6 O (3 values)": {"r²SCAN": 0.21, "HSE06": 0.21}}}, "the Ga 2p shift of the nearest metal to an H on metal at charge −1, with the hole, in eV": {"values": 11, "how_many_of_those_are_of_a_form_that": {"is of a sort that usually isn't the lowest at this charge": 11, "leaves a lasting rearrangement of the film": 3, "relaxes to another structure in HSE06": 2}, "mean": {"r²SCAN": -0.33, "LAK": -0.35, "HSE06": -0.36}, "standard_deviation": {"r²SCAN": 0.22, "LAK": 0.23, "HSE06": 0.22}, "least": {"r²SCAN": -0.63, "LAK": -0.68, "HSE06": -0.69}, "most": {"r²SCAN": 0.0, "LAK": 0.0, "HSE06": -0.04}, "mean_by_the_atom's_neighbours,_or_for_a_hydroxyl's_H_by_its_O's": {"3 O and 1 H (5 values)": {"r²SCAN": -0.32, "LAK": -0.33, "HSE06": -0.36}, "4 O and 1 H (5 values)": {"r²SCAN": -0.28, "LAK": -0.32, "HSE06": -0.32}}}, "the In 3d shift of a metal with a share of the trapped electrons at charge −1 (with two electrons trapped on metals), with the hole, in eV": {"values": 48, "how_many_of_those_are_of_a_form_that": {"is of a sort that in HSE06 is almost never as stable as charge +1, except in Ga-rich films with no In": 48, "relaxes to another structure in HSE06": 5, "is shallow in r²SCAN, and may ionise in a larger cell": 22, "lies over another that a wider search found at its site": 7, "leaves a lasting rearrangement of the film": 21}, "mean": {"r²SCAN": -0.43, "LAK": -0.45, "HSE06": -0.49}, "standard_deviation": {"r²SCAN": 0.27, "LAK": 0.28, "HSE06": 0.3}, "least": {"r²SCAN": -1.19, "LAK": -1.21, "HSE06": -1.34}, "most": {"HSE06": 0.1}, "mean_by_the_atom's_neighbours,_or_for_a_hydroxyl's_H_by_its_O's": {"3 O (8 values)": {"r²SCAN": -0.54, "LAK": -0.56, "HSE06": -0.61}, "4 O (27 values)": {"r²SCAN": -0.41, "LAK": -0.43, "HSE06": -0.47}, "5 O (12 values)": {"r²SCAN": -0.37, "LAK": -0.39, "HSE06": -0.44}}}, "the In 3d shift of the most changed metal within 4 Å at charge +1, with the hole, in eV": {"values": 19, "how_many_of_those_are_of_a_form_that": {"leaves a lasting rearrangement of the film": 3, "lies over another that a wider search found at its site": 1}, "mean": {"LAK": 0.19}, "standard_deviation": {"LAK": 0.25, "HSE06": 0.26}, "least": {"r²SCAN": -0.22, "HSE06": -0.26}, "most": {"r²SCAN": 0.51, "LAK": 0.53, "HSE06": 0.5}, "mean_by_the_atom's_neighbours,_or_for_a_hydroxyl's_H_by_its_O's": {"5 O (5 values)": {"r²SCAN": 0.2, "LAK": 0.2, "HSE06": 0.21}, "6 O (14 values)": {"r²SCAN": 0.17, "LAK": 0.19, "HSE06": 0.17}}}, "the In 3d shift of the nearest metal to an H on metal at charge −1, with the hole, in eV": {"values": 21, "how_many_of_those_are_of_a_form_that": {"leaves a lasting rearrangement of the film": 10, "is of a sort that usually isn't the lowest at this charge": 21}, "mean": {"r²SCAN": -0.15, "LAK": -0.15, "HSE06": -0.17}, "standard_deviation": {"r²SCAN": 0.27, "LAK": 0.28, "HSE06": 0.28}, "least": {"r²SCAN": -0.68, "LAK": -0.7, "HSE06": -0.72}, "most": {"r²SCAN": 0.46, "LAK": 0.43, "HSE06": 0.51}, "mean_by_the_atom's_neighbours,_or_for_a_hydroxyl's_H_by_its_O's": {"4 O and 1 H (4 values)": {"r²SCAN": -0.08, "LAK": -0.1, "HSE06": -0.07}, "5 O and 1 H (14 values)": {"r²SCAN": -0.2, "LAK": -0.21, "HSE06": -0.23}, "6 O and 1 H (3 values)": {"r²SCAN": 0.01, "LAK": 0.04, "HSE06": -0.01}}}, "the O 1s shift of a hydroxyl's O at charge +1, with the hole, in eV": {"values": 33, "how_many_of_those_are_of_a_form_that": {"leaves a lasting rearrangement of the film": 4, "lies over another that a wider search found at its site": 2}, "mean": {"r²SCAN": 1.44, "LAK": 1.57, "HSE06": 1.45}, "standard_deviation": {"r²SCAN": 0.32, "LAK": 0.33, "HSE06": 0.33}, "least": {"r²SCAN": 0.82, "LAK": 0.93, "HSE06": 0.82}, "most": {"r²SCAN": 2.08, "LAK": 2.2, "HSE06": 2.09}, "mean_by_the_atom's_neighbours,_or_for_a_hydroxyl's_H_by_its_O's": {"In2 (7 values)": {"r²SCAN": 1.18, "LAK": 1.33, "HSE06": 1.18}, "In2Ga (4 values)": {"r²SCAN": 1.69, "LAK": 1.84, "HSE06": 1.7}, "In3 (11 values)": {"r²SCAN": 1.4, "LAK": 1.53, "HSE06": 1.41}, "InGa (3 values)": {"r²SCAN": 1.41, "LAK": 1.54, "HSE06": 1.42}, "InGa2 (7 values)": {"r²SCAN": 1.68, "LAK": 1.8, "HSE06": 1.68}}}, "the O 1s shift of a hydroxyl's O at charge −1 (with two electrons trapped on metals), with the hole, in eV": {"values": 33, "how_many_of_those_are_of_a_form_that": {"is shallow in r²SCAN, and may ionise in a larger cell": 17, "leaves a lasting rearrangement of the film": 15, "is of a sort that in HSE06 is almost never as stable as charge +1, except in Ga-rich films with no In": 33, "relaxes to another structure in HSE06": 4, "lies over another that a wider search found at its site": 6}, "mean": {"r²SCAN": 1.11, "LAK": 1.22, "HSE06": 1.09}, "standard_deviation": {"r²SCAN": 0.5, "LAK": 0.52, "HSE06": 0.51}, "least": {"r²SCAN": 0.23, "LAK": 0.3, "HSE06": 0.15}, "most": {"r²SCAN": 2.07, "LAK": 2.2, "HSE06": 2.1}, "mean_by_the_atom's_neighbours,_or_for_a_hydroxyl's_H_by_its_O's": {"In2 (5 values)": {"r²SCAN": 0.8, "LAK": 0.91, "HSE06": 0.76}, "In2Ga (10 values)": {"r²SCAN": 1.38, "LAK": 1.49, "HSE06": 1.35}, "In3 (14 values)": {"r²SCAN": 0.99, "LAK": 1.09, "HSE06": 0.96}, "InGa (4 values)": {"r²SCAN": 1.3, "LAK": 1.42, "HSE06": 1.29}}}, "the O 1s shift of the most changed O within 4 Å at charge −1, with the hole, in eV": {"values": 32, "how_many_of_those_are_of_a_form_that": {"is of a sort that usually isn't the lowest at this charge": 32, "leaves a lasting rearrangement of the film": 13, "relaxes to another structure in HSE06": 2}, "mean": {"r²SCAN": -0.32, "LAK": -0.33, "HSE06": -0.34}, "standard_deviation": {"r²SCAN": 0.37, "LAK": 0.38, "HSE06": 0.39}, "least": {"r²SCAN": -0.88, "LAK": -0.9, "HSE06": -0.91}, "most": {"r²SCAN": 0.52, "LAK": 0.53, "HSE06": 0.58}, "mean_by_the_atom's_neighbours,_or_for_a_hydroxyl's_H_by_its_O's": {"In2Ga (10 values)": {"r²SCAN": -0.53, "LAK": -0.54, "HSE06": -0.56}, "In2Ga2 (3 values)": {"r²SCAN": -0.23, "LAK": -0.25, "HSE06": -0.25}, "In3 (6 values)": {"r²SCAN": -0.26, "LAK": -0.26, "HSE06": -0.25}, "In3Ga (6 values)": {"r²SCAN": -0.13, "LAK": -0.15, "HSE06": -0.14}, "In4 (4 values)": {"r²SCAN": -0.35, "LAK": -0.36, "HSE06": -0.35}}}, "the change from the perfect film in the mean initial-state shift of the O other than a hydroxyl's within 4 Å of the defect at charge +1, in eV": {"values": 33, "how_many_of_those_are_of_a_form_that": {"leaves a lasting rearrangement of the film": 4, "lies over another that a wider search found at its site": 2}, "mean": {"r²SCAN": 0.08}, "standard_deviation": {"r²SCAN": 0.07}, "least": {"r²SCAN": -0.1}, "most": {"r²SCAN": 0.22}}, "the change from the perfect film in the mean initial-state shift of the O other than a hydroxyl's within 4 Å of the defect at charge −1 (with two electrons trapped on metals), in eV": {"values": 33, "how_many_of_those_are_of_a_form_that": {"is shallow in r²SCAN, and may ionise in a larger cell": 17, "leaves a lasting rearrangement of the film": 15, "is of a sort that in HSE06 is almost never as stable as charge +1, except in Ga-rich films with no In": 33, "relaxes to another structure in HSE06": 4, "lies over another that a wider search found at its site": 6}, "mean": {"r²SCAN": -0.05}, "least": {"r²SCAN": -0.38}, "most": {"r²SCAN": 0.17}}, "the change from the perfect film in the mean initial-state shift of the O within 4 Å of the defect at charge −1, in eV": {"values": 32, "how_many_of_those_are_of_a_form_that": {"is of a sort that usually isn't the lowest at this charge": 32, "leaves a lasting rearrangement of the film": 13, "relaxes to another structure in HSE06": 2}, "mean": {"r²SCAN": -0.09}, "standard_deviation": {"r²SCAN": 0.1}, "least": {"r²SCAN": -0.26}, "most": {"r²SCAN": 0.12}}, "the change from the perfect film in the number of the cell's O other than a hydroxyl's with an initial-state shift of over +0.8 eV at charge +1": {"values": 33, "how_many_of_those_are_of_a_form_that": {"leaves a lasting rearrangement of the film": 4, "lies over another that a wider search found at its site": 2}, "mean": {"r²SCAN": 0.12}, "standard_deviation": {"r²SCAN": 0.78}, "least": {"r²SCAN": -1.0}, "most": {"r²SCAN": 2.0}}, "the change from the perfect film in the number of the cell's O other than a hydroxyl's with an initial-state shift of over +0.8 eV at charge −1 (with two electrons trapped on metals)": {"values": 33, "how_many_of_those_are_of_a_form_that": {"is shallow in r²SCAN, and may ionise in a larger cell": 17, "leaves a lasting rearrangement of the film": 15, "is of a sort that in HSE06 is almost never as stable as charge +1, except in Ga-rich films with no In": 33, "relaxes to another structure in HSE06": 4, "lies over another that a wider search found at its site": 6}, "mean": {"r²SCAN": -0.55}, "standard_deviation": {"r²SCAN": 1.35}, "least": {"r²SCAN": -5.0}, "most": {"r²SCAN": 2.0}}, "the change from the perfect film in the number of the cell's O with an initial-state shift of over +0.8 eV at charge −1": {"values": 32, "how_many_of_those_are_of_a_form_that": {"is of a sort that usually isn't the lowest at this charge": 32, "leaves a lasting rearrangement of the film": 13, "relaxes to another structure in HSE06": 2}, "mean": {"r²SCAN": -0.59}, "standard_deviation": {"r²SCAN": 1.16}, "least": {"r²SCAN": -3.0}, "most": {"r²SCAN": 2.0}}}